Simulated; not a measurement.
{"reaction": "La(NEt2)3 + NH3 → La(NH2)(NEt2)2 + HNEt2", "what": "Exchange of NEt2 in tris(diethylamido)lanthanum with NH3, in the gas", "ligands": {"NEt2": "diethylamido", "NH2": "amido"}, "about": "Each species is calculated as one uncharged molecule in vacuum, in its lowest form found, whatever its form in a real solid, liquid or vapour. Molecules are chosen to fill series, and some have never been made.", "series": ["Exchange of NEt2 in M(NEt2)3 with NH3, in the gas", "Exchange of X in LaX3 with NH3, in the gas"], "method": {"program": "The DFT code, in Gaussian basis sets, with all electrons and scalar relativity (X2C).", "structures": "Shapes, conformers and spins were searched with the learned potential OrbMol-v2. The lowest few of each spin were then relaxed in PBE0-D3(BJ), which also gave the harmonic vibrations. That used x2c-TZVPPall on C and H, and the energies' basis on other atoms.", "energies": "Single points on those structures, each with a search for lower electronic states, in x2c-TZVPPall (quadruple zeta from K on) with added diffuse functions, and with no counterpoise correction. Open shells are unrestricted, and so is a singlet where that lowers it. Each species has the spin that is lowest in ωB97M-V, which is the main method. ωB97M(2) is a double hybrid.", "CCSD(T)": "On restricted Hartree–Fock orbitals, in x2c-TZVPPall, plus MP2's change on going to x2c-QZVPPall with added diffuse functions. Hf to Hg instead have cc-pwCVTZ-PP and cc-pwCVQZ-PP, with core potentials. The valence is correlated, with any shells just under it, and the rest is frozen. It isn't extrapolated to a complete basis.", "thermal_terms": "An ideal gas at 1 bar, of rigid rotors with PBE0-D3(BJ)'s unscaled harmonic vibrations. The entropy of modes under about 100 cm⁻¹ is damped by Grimme's formula. Only one conformer counts, so entropies and free energies of floppy molecules are rough. All the methods share these terms, and the spin–orbit shift.", "charges_and_bond_orders": "Intrinsic charges and spin populations come from the DFT code's own form of intrinsic atomic orbitals, and bond orders are Wiberg–Mayer indices in similar orbitals.", "spin_orbit_coupling": "Its shift is that of self-consistent two-component PBE0, in a triple-zeta basis with spin–orbit core potentials on heavy atoms. A light degenerate radical has its first-order lowering instead, and a free F, Cl or Br atom has its hydride's shift plus that lowering (an atom's from the DFT code's built-in PBE atom)."}, "check_against_measurements": "This reaction counts as unchecked, as the check had too few cases like it. On 30 measured exchange enthalpies (nearly all the mean, per ligand, of replacing all of a centre's halides, methyls or hydrides with HF or water), ωB97M-V is off by a mean of 5 kJ/mol (11%), and passes the marks that were set beforehand.", "check_of_the_search": "Of 139 random reactions that were searched again, with 2.5 times the effort and other random starts, 0 of 263 species and 2 of 32 saddles came out over 4 kJ/mol lower. The largest fall in a barrier was 41 kJ/mol (13%). The reaction enthalpies moved by a mean of 0.1 kJ/mol (0.04%). That leaves out 1 whose repeat hadn't ended.", "products_less_reactants": {"enthalpy_at_298_K_kJ_per_mol": {"ωB97M-V": 4.0, "PBE0-D3(BJ)": 6.5, "r²SCAN-D4": 6.0, "ωB97M(2)": 6.0, "CCSD(T)": 8.2}, "agreement": "The 5 values agree on its sign. They span 4 kJ/mol, or 103% of ωB97M-V's.", "its_parts_kJ_per_mol": {"ωB97M-V electronic energy": 3.3, "spin–orbit shift": 0.0, "PBE0-D3(BJ) zero-point energy": 3.8, "heating to 298 K": -3.1}, "PBE0-D3(BJ)_entropy_at_298_K_J_per_mol_K": 46, "ωB97M-V_Gibbs_energy_at_1_bar_kJ_per_mol": {"298 K": -10, "500 K": -21, "700 K": -33}, "D3(BJ)_dispersion's_part_of_PBE0's_value_kJ_per_mol": 19.6}, "barrier": {"path": "One step, in the reactant's spin, in which one molecule of the co-reactant binds to the centre, and passes a hydrogen to the leaving ligand's donor atom. No other mechanism was searched, and one may be faster. Any complex of the two reactants isn't calculated here. Where a Lewis acid meets a base such as NH3 or H2O, the barrier from their complex can be higher by 100 kJ/mol or more.", "search": "It's the lowest found in 48 tries with the learned potential OrbMol-v2, refined in PBE0-D3(BJ). Only the potential's own saddle, which lies close by, was followed downhill to both sides.", "check_against_measurements": "This kind of step is unchecked, as the check had no such case. A check on 9 measured activation energies (of β-hydride elimination from alkyls of B, Al and Ga, and of the decay of SiH4, Si2H6 and GeH4) missed its marks, as only 5 gave a saddle in PBE0. With ωB97M-V added for such saddles, 9 of the same cases give one, and ωB97M-V is off by a mean of 10 kJ/mol (6.3%), and most on Si2H6, whose saddle lies under its products. Its changes between like molecules are 83% off, and too few are clear for a verdict.", "notes": ["The saddle lies below the separate reactants, which first bind to each other.", "In enthalpy the saddle lies below the separate products, so parting those takes more than this barrier."], "from_the_separate_reactants_to_the_saddle_without_tunnelling": {"enthalpy_at_298_K_kJ_per_mol": {"ωB97M-V": -39.3, "PBE0-D3(BJ)": -47.7, "r²SCAN-D4": -43.5, "ωB97M(2)": -39.1}, "agreement": "The 4 values agree on its sign. They span 9 kJ/mol, or 22% of ωB97M-V's.", "its_parts_kJ_per_mol": {"ωB97M-V electronic energy": -32.4, "spin–orbit shift": 0.1, "PBE0-D3(BJ) zero-point energy": -3.3, "heating to 298 K": -3.7}, "PBE0-D3(BJ)_entropy_at_298_K_J_per_mol_K": -153, "ωB97M-V_Gibbs_energy_at_1_bar_kJ_per_mol": {"298 K": 6, "500 K": 38, "700 K": 69}, "D3(BJ)_dispersion's_part_of_PBE0's_value_kJ_per_mol": -14.5}, "saddle_in_PBE0-D3(BJ)": {"imaginary_wavenumber_cm⁻¹": 1235, "breaking": [{"bond": "N–H", "length_Å": 1.274, "order": 0.47}, {"bond": "La–N", "length_Å": 2.524, "order": 0.46}], "forming": [{"bond": "N–H", "length_Å": 1.356, "order": 0.38}, {"bond": "La–N", "length_Å": 2.551, "order": 0.46}], "moving_hydrogen's_intrinsic_charge_e": 0.28, "centre's_intrinsic_charge_e": 1.13, "atoms_Å": "La 0.000 0.000 0.000; C 1.109 0.640 3.373; C -0.347 1.071 3.330; N -1.066 0.439 2.246; C -2.486 0.710 2.282; C -2.887 2.056 1.692; H 1.195 -0.437 3.531; H 1.633 0.890 2.443; H 1.636 1.137 4.189; H -0.820 0.825 4.296; H -0.385 2.169 3.258; H -2.864 0.642 3.315; H -3.009 -0.082 1.729; H -3.964 2.221 1.775; H -2.384 2.878 2.206; H -2.620 2.105 0.632; C 0.960 3.155 0.202; C 2.272 2.420 -0.015; N 2.067 1.008 -0.153; C 3.293 0.278 -0.278; C 3.035 -1.211 -0.438; H 0.448 2.802 1.105; H 0.284 3.033 -0.650; H 1.118 4.227 0.327; H 2.776 2.847 -0.901; H 2.942 2.643 0.836; H 3.949 0.431 0.600; H 3.884 0.625 -1.145; H 2.445 -1.415 -1.340; H 2.509 -1.628 0.430; H 3.964 -1.773 -0.537; C -2.979 -1.377 -1.212; C -2.669 -0.180 -2.093; N -1.404 0.414 -1.756; C -0.952 1.379 -2.729; C -1.775 2.661 -2.802; H -2.209 -2.148 -1.310; H -3.935 -1.829 -1.481; H -3.048 -1.089 -0.159; H -3.504 0.534 -2.010; H -2.668 -0.510 -3.147; H -0.917 0.929 -3.736; H 0.091 1.649 -2.499; H -1.344 3.363 -3.520; H -1.816 3.151 -1.826; H -2.801 2.457 -3.113; N -0.466 -1.969 1.554; H -0.838 -0.892 2.125; H -1.229 -2.617 1.404; H 0.209 -2.455 2.133"}}, "rates": {"method": "Transition-state theory for this one path, with no tunnelling or recrossing, for a free precursor molecule in 100 Pa of the co-reactant. It's capped where the step or its reverse would outrun the collisions of hard spheres 5 Å across. Where the two bind by over about 90 kJ/mol, most of the precursor can be held as their complex, and reacts more slowly than this. It's the forward rate alone, in the high-pressure limit, so a small molecule at a reactor's pressure can be far slower, and a surface far faster. The rates aren't checked against measurements, and an error of 10 kJ/mol changes one 8-fold at 300 °C. The methods share their entropies, whose error can be tenfold too, and isn't in the spread.", "200 °C": {"log10_of_the_rate_per_s": {"ωB97M-V": 6.3, "PBE0-D3(BJ)": 7.0, "r²SCAN-D4": 6.7, "ωB97M(2)": 6.2}, "spread_across_methods_in_powers_of_ten": 0.7, "at the cap that the reactants' meeting sets": ["PBE0-D3(BJ)"], "in_ωB97M-V": {"set_by": "the saddle", "ΔH_kJ_per_mol": -38, "log10_of_the_prefactor_of_exp(−ΔH/RT)_per_s": 2.0}}, "300 °C": {"log10_of_the_rate_per_s": {"ωB97M-V": 5.6, "PBE0-D3(BJ)": 6.3, "r²SCAN-D4": 6.0, "ωB97M(2)": 5.6}, "spread_across_methods_in_powers_of_ten": 0.8, "in_ωB97M-V": {"set_by": "the saddle", "ΔH_kJ_per_mol": -37, "log10_of_the_prefactor_of_exp(−ΔH/RT)_per_s": 2.2}}, "400 °C": {"log10_of_the_rate_per_s": {"ωB97M-V": 5.1, "PBE0-D3(BJ)": 5.8, "r²SCAN-D4": 5.5, "ωB97M(2)": 5.1}, "spread_across_methods_in_powers_of_ten": 0.7, "in_ωB97M-V": {"set_by": "the saddle", "ΔH_kJ_per_mol": -36, "log10_of_the_prefactor_of_exp(−ΔH/RT)_per_s": 2.3}}}, "species": [{"species": "La(NEt2)3", "name": "tris(diethylamido)lanthanum", "formula": "C12H30LaN3", "spin": "singlet", "starts_relaxed": {"by the learned potential": 52, "by DFT, until clearly higher": 2}, "in_PBE0-D3(BJ)": {"bonds_to_the_centre": [{"ligand": "NEt2", "count": 2, "distances_Å": {"La–N": 2.306}, "bond_order": 0.9, "relaxed_force_constant_N_per_m": 162, "ligand's_intrinsic_charge_e": -0.35}, {"ligand": "NEt2", "count": 1, "distances_Å": {"La–N": 2.286}, "bond_order": 0.94, "relaxed_force_constant_N_per_m": 171, "ligand's_intrinsic_charge_e": -0.35}], "angles_degrees": {"N–La–N": [108, 113, 116]}, "centre's_charge_e": {"intrinsic": 1.05, "Bader": 2.0}, "dipole_moment_D": 3.09, "highest_filled_level_eV": -5.12, "orbital_gap_eV": 4.16, "zero_point_energy_kJ_per_mol": 1078.9, "entropy_at_298_K_J_per_mol_K": 685, "strongest_harmonic_infrared_bands_[cm⁻¹,km/mol]": [[881, 133], [1197, 193], [1209, 204], [2919, 913], [2927, 223]], "atoms_Å": "La 0.000 0.000 0.000; C 0.509 -0.182 3.110; C -0.803 0.588 3.072; N -1.318 0.744 1.739; C -2.564 1.459 1.751; C -3.059 1.784 0.355; H 0.387 -1.204 2.726; H 1.303 0.323 2.545; H 0.874 -0.284 4.132; H -1.527 0.065 3.723; H -0.639 1.570 3.555; H -2.459 2.405 2.312; H -3.347 0.891 2.287; H -4.011 2.317 0.391; H -2.345 2.419 -0.177; H -3.209 0.881 -0.243; C 1.044 3.322 0.815; C 2.169 2.661 0.043; N 1.848 1.320 -0.364; C 2.893 0.773 -1.189; C 2.666 -0.690 -1.543; H 0.779 2.753 1.710; H 0.142 3.405 0.200; H 1.325 4.329 1.128; H 2.405 3.285 -0.837; H 3.085 2.677 0.661; H 3.872 0.851 -0.684; H 3.004 1.343 -2.129; H 1.742 -0.847 -2.113; H 2.645 -1.319 -0.643; H 3.479 -1.071 -2.163; C -2.450 -1.995 -0.929; C -2.242 -1.106 -2.145; N -1.074 -0.281 -1.999; C -0.698 0.403 -3.211; C -1.653 1.509 -3.649; H -1.596 -2.667 -0.787; H -3.336 -2.621 -1.040; H -2.595 -1.410 -0.012; H -3.163 -0.517 -2.299; H -2.154 -1.749 -3.039; H -0.588 -0.315 -4.044; H 0.295 0.851 -3.066; H -1.291 2.002 -4.555; H -1.750 2.262 -2.864; H -2.650 1.117 -3.862"}}, {"species": "NH3", "name": "ammonia", "formula": "H3N", "smiles": "N", "spin": "singlet"}, {"species": "La(NH2)(NEt2)2", "name": "amidobis(diethylamido)lanthanum", "formula": "C8H22LaN3", "spin": "singlet", "starts_relaxed": {"by the learned potential": 60, "by DFT, until clearly higher": 2}, "in_PBE0-D3(BJ)": {"bonds_to_the_centre": [{"ligand": "NH2", "count": 1, "distances_Å": {"La–N": 2.281}, "bond_order": 1.05, "relaxed_force_constant_N_per_m": 181, "ligand's_intrinsic_charge_e": -0.39}, {"ligand": "NEt2", "count": 2, "distances_Å": {"La–N": 2.306}, "bond_order": 0.89, "relaxed_force_constant_N_per_m": 161, "ligand's_intrinsic_charge_e": -0.37}], "angles_degrees": {"N–La–N": [114, 119, 120]}, "centre's_charge_e": {"intrinsic": 1.12, "Bader": 2.04}, "dipole_moment_D": 1.51, "highest_filled_level_eV": -5.21, "orbital_gap_eV": 4.25, "zero_point_energy_kJ_per_mol": 780.8, "entropy_at_298_K_J_per_mol_K": 591, "strongest_harmonic_infrared_bands_[cm⁻¹,km/mol]": [[470, 211], [484, 156], [1202, 271], [2917, 329], [2928, 306]], "atoms_Å": "La 0.000 0.000 0.000; N -2.237 0.002 -0.449; H -2.965 0.395 0.138; H -2.718 -0.447 -1.221; C 1.634 -2.861 0.807; C 1.958 -2.640 -0.661; N 1.202 -1.550 -1.213; C 1.325 -1.473 -2.640; C 0.578 -0.276 -3.206; H 1.843 -1.974 1.415; H 0.578 -3.122 0.934; H 2.224 -3.677 1.226; H 1.746 -3.576 -1.207; H 3.047 -2.482 -0.770; H 2.383 -1.397 -2.950; H 0.944 -2.387 -3.129; H 0.656 -0.233 -4.292; H 0.994 0.669 -2.829; H -0.490 -0.311 -2.965; C -1.519 0.672 3.023; C -0.028 0.747 3.295; N 0.750 0.602 2.095; C 2.158 0.727 2.366; C 2.990 0.810 1.096; H -1.805 -0.290 2.583; H -1.835 1.466 2.338; H -2.094 0.787 3.943; H 0.191 1.709 3.791; H 0.234 -0.028 4.038; H 2.533 -0.111 2.983; H 2.356 1.634 2.964; H 4.052 0.906 1.328; H 2.887 -0.079 0.462; H 2.709 1.690 0.505"}}, {"species": "HNEt2", "name": "diethylamine", "formula": "C4H11N", "smiles": "CCNCC", "spin": "singlet"}], "run_times": ["search over shapes, conformers and spins, with the learned potential OrbMol-v2, 4 runs (4 to 46 atoms): 11 to 752 s each on 4 vCPUs (AMD EPYC).", "PBE0-D3(BJ) relaxations and vibrations, in the DFT code, 2 runs (34 to 46 atoms): 974 to 1,358 s each on 16 vCPUs (AMD EPYC).", "single points in four functionals, with PBE0's charges and bond orders, in the DFT code, 2 runs (34 to 46 atoms): 327 to 562 s each on 16 vCPUs (AMD EPYC).", "PBE0-D3(BJ) relaxations and vibrations, in the DFT code, 2 runs (4 to 16 atoms): 7 to 40 s each on 4 vCPUs (AMD EPYC).", "single points in four functionals, with PBE0's charges and bond orders, in the DFT code, 2 runs (4 to 16 atoms): 15 to 66 s each on 4 vCPUs (AMD EPYC).", "PBE0 single points without and with spin–orbit coupling, in the DFT code, 3 runs (34 to 50 atoms): 42 to 73 s each on 16 vCPUs (AMD EPYC).", "CCSD(T) in a triple-zeta basis, and MP2 in a quadruple-zeta one, in the DFT code, 2 runs (34 to 46 atoms): 68 to 600 s each on one H200.", "PBE0 single points without and with spin–orbit coupling, in the DFT code, 2 runs (4 to 16 atoms): 3 to 6 s each on 4 vCPUs (AMD EPYC).", "CCSD(T) in a triple-zeta basis, and MP2 in a quadruple-zeta one, in the DFT code (4 atoms): 3 s on 4 vCPUs (AMD EPYC).", "CCSD(T) in a triple-zeta basis, and MP2 in a quadruple-zeta one, in the DFT code (16 atoms): 30 s on 16 vCPUs (AMD EPYC).", "search for the saddle point, with the learned potential OrbMol-v2 (50 atoms): 3,255 s on 4 vCPUs (AMD EPYC).", "PBE0-D3(BJ) saddle search and vibrations, in the DFT code (50 atoms): 663 s on 32 vCPUs (Intel Xeon).", "single points in four functionals, with PBE0's charges and bond orders, in the DFT code (50 atoms): 244 s on 32 vCPUs (AMD EPYC)."]}